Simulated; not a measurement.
{"formula": "MgHg3Te4", "space_group": "P-43m", "property": "point defect", "of": {"defect": "Al on Mg's site"}, "method": {"name": "HSE06 supercell at one k-point, with the atoms held where r²SCAN+rVV10 left them after a search in PBEsol, and corrected for its size", "program": "VASP 6.6.1, with our DFT code for the band gap and the permittivities, and pydefect 0.10.1 for the correction", "known_error": "Twenty donors' levels were 0.13 eV from measured ones on average, but the eight deeper than 0.1 eV were 0.3 off and the worst 1.2."}, "notes": ["Charges from +1 to −1 were calculated, in a supercell of 48 atoms whose images lie 11.3 Å apart. There, at one mean-value k-point, away from Γ, VASP relaxed nine defect structures with PBEsol, and then, with r²SCAN+rVV10, the best at each charge that the defect held. A relaxation stops, often at its first step in the second functional, once it is predicted to gain under 4 meV more in the first or 8 meV in the second, and that gain is counted. One that runs out of steps may have up to 50 meV left. The size correction (after Kumagai and Oba) uses a static permittivity of 16.8, from our DFT code's perturbation theory with r²SCAN. That functional gives this crystal a direct gap of only 0.40 eV, so the permittivity is a rough one, from a coarse k-mesh that avoids the points of high symmetry.", "Only the nearest neighbours are listed, so longer bonds may be left out.", "A shallow level's depth isn't the hybrid's own, since the model takes its mass and permittivity from the study in r²SCAN.", "The remaining notes are on the crystal's structure and ground state.", "The ground state's two gaps alone don't show whether spin–orbit coupling has inverted the bands.", "With spin–orbit coupling a gap in r²SCAN+rVV10 is usually too narrow, unless the bands are inverted, so it needn't be nearer the real one than the gap without."], "caution": "Some of these results are doubtful; see the notes after them.", "structure": {"cell": {"a": 6.504}, "sites": [["Mg", "1a", 0, 0, 0], ["Hg", "3c", 0, 0.5, 0.5], ["Te", "4e", 0.2473, 0.2473, 0.2473]], "relaxed_in": "r²SCAN+rVV10", "starting_structure": "a calculated one, made by putting other elements into a structure from the Materials Project or the Crystallography Open Database and relaxing it with the learned potential PET-OMat"}, "values": {"host_band_gap_eV": 0.77, "stable_charges": [1, 0], "transition_levels": [{"charges": "+1/0", "above_valence_band_eV": 0.77, "below_conduction_band_eV": 0.0, "kind": "shallow donor"}]}, "ground_state": {"method": "r²SCAN+rVV10", "program": "our DFT code", "energy_above_hull_meV_per_atom": 13, "magnetic_order": "none"}, "notes_on_the_results": {"notes": ["VASP then ran HSE06 on two of the defect's structures and on the perfect cell, with the atoms held. Those are the states that were stable in r²SCAN or might become so, and the hybrid hasn't tested any other charge. The valence-band top is the perfect cell's highest level, moved by r²SCAN's step from its k-point to the true top, and the gap of 0.8 eV is HSE06's by our DFT code. These values leave out spin–orbit coupling, which narrows the ground state's gap by 0.24 eV.", "As the Fermi level rises through the gap, the defect's charge goes from +1 to 0. (+1/0) is shallow: no deeper state of its electron was found, and a hydrogen-like model with a calculated band mass of 0.07 free-electron masses binds it by under 0.01 eV. No negative state was found to be stable in the gap.", "Counting from the valence-band top, the study from r²SCAN+rVV10's energies, in the same gap, has (+1/0) shallow, under 0.01 eV from the conduction-band bottom by a hydrogen-like model.", "At a charge of +1, it has 4 Te at 2.66 Å, where Mg had 4 Te at 2.79 Å.", "In HSE06 some of the charge is in a band at a charge of 0, so that state is left out.", "At a charge of −1 the extra electrons spread widely from each of the search's usual starting structures that settled in PBEsol, whose conduction band lies too low. A DX centre isn't ruled out.", "These further numbers aren't settled. A state at a charge of 0 isn't counted, since some of the charge is in a band. If it is counted, then by HSE06's own states, at +1 and 0, (+1/0) lies 1.15 eV inside the conduction band. The energy of so spread an electron depends on the cell. At its one k-point, the perfect crystal's lowest empty level lies 1.41 eV above the conduction-band bottom, and the electron gains up to 0.08 eV by exchange with itself.", "Another form of this crystal is 1 meV per atom lower, so this one may be unstable to a distortion that this supercell can't hold.", "The remaining notes are on the crystal's structure and ground state.", "In r²SCAN+rVV10, a gap as narrow as this crystal's is often half the real one, or less."]}, "run_times": {"this_property": ["Our DFT code, r²SCAN single point, 2 runs (8 atoms): 5 s (32 k-points) and 10 s (128 k-points) on 4 vCPUs (Intel Xeon 6975P-C).", "Our DFT code, r²SCAN single point with band energies, 3 runs (8 atoms, 5×5×5 k-mesh): from 7 s (bands at 4 k-points) to 26 s (bands at 36 k-points) on 4 vCPUs, summing to 45 s.", "Our DFT code, HSE06 single point with band energies (8 atoms, 54 k-points, bands at 1 k-point): 41 s on 16 vCPUs (AMD EPYC).", "Our DFT code, r²SCAN DFPT permittivity and Born charges with their ground state (8 atoms, 32 k-points): 5.0 min on 4 vCPUs (Intel Xeon 6975P-C).", "Our DFT code, r²SCAN DFPT Γ-point phonons with their ground state (8 atoms, 32 k-points): 13 min on 4 vCPUs (Intel Xeon 6975P-C).", "pydefect, finite-size charge corrections, 9 runs: 2 to 3 s each on 4 vCPUs (AMD EPYC), summing to 23 s.", "Its runs, timed or not, include those on the perfect crystal, and the semilocal search for the defect's structures."]}}